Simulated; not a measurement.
{"formula": "C4H5GdN2O7S", "space_group": "P2_1/c", "property": "magnetic ground state among collinear orders", "method": {"name": "r²SCAN+rVV10", "program": "dft", "known_error": "On compounds whose moments are Gd's in our tests, it told rightly whether a magnet has a net moment or is an antiferromagnet in 74 of 88, and gave a net moment to 14 of the 68 antiferromagnets. Its competing phases and elements may have used any of our builds. Put on one zero, their energies agreed within 0.13 meV per atom in nine of ten, but about one magnetic run in fifty ended in another state."}, "notes": ["The moments are spins alone, and a site's is that within a sphere whose radius is about 0.4 of its atom's shortest bond.", "The gap in r²SCAN+rVV10 is typically 20 to 30% too narrow, by our tests."], "caution": "Some of these results are doubtful; see the notes after them.", "values": {"magnetic_order": "ferromagnetic", "kind_of_order_is_decided_in_this_method": false, "net_moment_μB_per_formula_unit": 7.0, "magnetisation_T": 0.39, "site_moments_μB": {"Gd": 6.88}, "list_of_orders": [{"order": "spins opposed in none of the Gd–Gd pairs at 4.12 Å, none at 6.00 Å, all at 6.23 Å and none at 7.94 Å", "energy_meV_per_magnetic_atom": 0.0}, {"order": "spins opposed in none of the Gd–Gd pairs at 4.12 Å, none at 6.00 Å, all at 6.23 Å and all at 7.94 Å", "energy_meV_per_magnetic_atom": 0.0}, {"order": "spins opposed in none of the Gd–Gd pairs at 4.12 Å, all at 6.00 Å, half at 6.23 Å and half at 7.94 Å", "energy_meV_per_magnetic_atom": 0.0}, {"order": "spins opposed in none of the Gd–Gd pairs at 4.12 Å, none at 6.00 Å, none at 6.23 Å and all at 7.94 Å", "energy_meV_per_magnetic_atom": 0.0}, {"order": "parallel spins", "energy_meV_per_magnetic_atom": 0}, {"order": "spins opposed in all of the Gd–Gd pairs at 4.12 Å, all at 6.00 Å, all at 6.23 Å and all at 7.94 Å", "energy_meV_per_magnetic_atom": 0.1}]}, "structure": {"cell": {"a": 11.104, "b": 6.478, "c": 12.109, "beta": 107.8}, "sites": [["Gd", "4e", 0.1615, 0.1366, 0.1065], ["C", "4e", 0.2767, 0.2236, 0.8917], ["C", "4e", 0.391, 0.2341, 0.9918], ["C", "4e", 0.4838, 0.7375, 0.9986], ["C", "4e", 0.4927, 0.2277, 0.1745], ["O", "4e", 0.0415, 0.0196, 0.226], ["O", "4e", 0.0514, 0.6807, 0.5104], ["O", "4e", 0.1331, 0.0075, 0.6007], ["O", "4e", 0.178, 0.1562, 0.9121], ["O", "4e", 0.1978, 0.6203, 0.9394], ["O", "4e", 0.2638, 0.7001, 0.6256], ["O", "4e", 0.2824, 0.2194, 0.2942], ["N", "4e", 0.3782, 0.2124, 0.1007], ["N", "4e", 0.4215, 0.7435, 0.8828], ["H", "4e", 0.0365, 0.0593, 0.8085], ["H", "4e", 0.0807, 0.5273, 0.8055], ["H", "4e", 0.327, 0.7236, 0.8474], ["H", "4e", 0.433, 0.7177, 0.0605], ["H", "4e", 0.4826, 0.7203, 0.2328], ["S", "4e", 0.1632, 0.6758, 0.0423]], "relaxed_in": "r²SCAN+rVV10", "starting_structure": "a measured one from the Crystallography Open Database"}, "ground_state": {"method": "r²SCAN+rVV10", "program": "dft", "energy_above_hull_meV_per_atom": 96}, "notes_on_the_results": {"notes": ["By their coarse meshes of k-points, the list's energies can be several meV off.", "The lowest orders that were compared lie within 1 meV per magnetic atom of each other, so in this method the crystal would order only below about 10 K, if at all, unless other pairs of spins couple more strongly.", "The magnetic order is undecided, since the lowest states are too close to rank with confidence. One of them has opposed spins and no net moment, and the values are for another.", "This is the lowest state found from 11 collinear starts. The list's distances and energies, per Gd, are from rougher runs with fewer k-points, on the structure relaxed from parallel spins. The list leaves out further states, from +0.1 up."]}}